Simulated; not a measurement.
{"formula": "C12H36AlCl3O6S6", "space_group": "R-3", "property": "orbital make-up of the electronic states", "method": {"name": "r²SCAN+rVV10, with Löwdin's projections of the states", "program": "our DFT code", "known_error": "In our tests on 61 crystals, our DFT code and VASP agreed within 0.05 eV on a centre and 1 point on a share nine times in ten, but another choice of orbitals often changes a share by 10 to 60% of itself, and typically moves a centre by 0.1 eV, or by 0.3 for an early metal's d and 0.7 for a metal's p."}, "notes": ["Our DFT code projects the states on free atoms' orbitals, made orthogonal by Löwdin's method, and our own script averages over energy, so counts and shares are approximate.", "A shell's centre is the mean energy of the middle 80% of its filled states, over all its element's atoms, and its marks are the means around their 10% and 90% points. Its count includes its share of the bonds, so a formally empty shell has one too.", "Energies are from the valence-band top, and states are counted down to −12 eV. A shell may have gaps between its marks, so its centre is a mean and needn't be a level. Weight in a distant band can pull a mark far out, and the centre too.", "The shares of the highest filled and the lowest empty state are means over any states that are degenerate with them. Those within 0.3 eV can differ, since a flatter band nearby can outweigh that state.", "The rest of the states lies in shells that aren't named, such as most elements' outer s, or in no orbital, as between the atoms.", "The remaining notes are on the crystal's structure and ground state.", "In a crystal of molecules, the gap in r²SCAN+rVV10 was typically 35 to 45% narrower than by G₀W₀ in our tests."], "caution": "Some of these results are doubtful; see the notes after them.", "values": {"filled_shells": {"Al 3p": {"electrons_per_atom": 0.8, "centre_eV": -6.66, "lower_mark_eV": -10.1, "upper_mark_eV": -3.8}, "H 1s": {"electrons_per_atom": 0.6, "centre_eV": -5.22, "lower_mark_eV": -8.8, "upper_mark_eV": -3.5}, "C 2p": {"electrons_per_atom": 3.4, "centre_eV": -5.11, "lower_mark_eV": -7.0, "upper_mark_eV": -2.9}, "O 2p": {"electrons_per_atom": 4.9, "centre_eV": -3.82, "lower_mark_eV": -7.8, "upper_mark_eV": -1.2}, "S 3p": {"electrons_per_atom": 2.7, "centre_eV": -4.66, "lower_mark_eV": -7.1, "upper_mark_eV": -1.0}, "Cl 3p": {"electrons_per_atom": 5.8, "centre_eV": -0.27, "lower_mark_eV": -0.7, "upper_mark_eV": 0.0}}, "shares_within_0.3_eV_of_the_valence_band_top_percent": {"Cl 3p": 92, "C 2p": 4, "S 3p": 1, "O 2p": 1, "H 1s": 1, "the rest": 2}, "shares_within_0.3_eV_of_the_conduction_band_bottom_percent": {"S 3p": 49, "O 2p": 11, "H 1s": 7, "C 2p": 4, "the rest": 28}, "shares_of_the_highest_filled_state_percent": {"Cl 3p": 94, "C 2p": 4, "O 2p": 1, "the rest": 1}, "shares_of_the_lowest_empty_state_percent": {"S 3p": 48, "O 2p": 12, "H 1s": 8, "C 2p": 3, "the rest": 29}}, "structure": {"cell": {"a": 10.4, "c": 20.946}, "sites": [["Al", "3a", 0, 0, 0], ["H", "18f", 0.0376, 0.4147, 0.4794], ["H", "18f", 0.0449, 0.6119, 0.9597], ["H", "18f", 0.0164, 0.2052, 0.1831], ["H", "18f", 0.0198, 0.7714, 0.6803], ["H", "18f", 0.0438, 0.1871, 0.3915], ["H", "18f", 0.0381, 0.775, 0.4948], ["C", "18f", 0.0121, 0.2622, 0.3691], ["C", "18f", 0.0255, 0.2955, 0.153], ["O", "18f", 0.0327, 0.8687, 0.9491], ["S", "18f", 0.0532, 0.48, 0.7439], ["Cl", "3b", 0, 0, 0.5], ["Cl", "6c", 0, 0, 0.2502]], "relaxed_in": "r²SCAN+rVV10", "starting_structure": "a measured one from the Crystallography Open Database"}, "ground_state": {"method": "r²SCAN+rVV10", "program": "our DFT code", "energy_above_hull_meV_per_atom": 134, "magnetic_order": "none"}, "notes_on_the_results": {"notes": ["What a shell has below the lowest energy that is counted, as in the 2s bands of N, O and F, is left out, so its count can be short. That limit may run through a band here, so the marks and centres of Al 3p may depend on it."]}, "run_times": {"this_property": ["Our DFT code, r²SCAN+rVV10 single point with density of states (64 atoms, 3×3×3 k-mesh, 7×7×7 k-mesh for the density of states): 40 s on 16 vCPUs (AMD EPYC)."]}}